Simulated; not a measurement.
{"formula": "Ge2ON2", "space_group": "Cmc2_1", "property": "surface energy and band edges", "of": {"face": "(0 0 1)", "terminations": ["half a plane of N, with 2 Ge at 1.79 Å beneath it as cut", "half a plane of N, with O at 0.36 Å beneath it as cut"]}, "method": {"name": "r²SCAN on a slab", "program": "our DFT code"}, "notes": ["The cut leaves half of one plane on each side, and a face that ends in a whole plane can have very different values.", "The cut breaks 11.1 Ge–N (1.82 to 1.83 Å) bonds per nm², for the two new faces together.", "The slab's two sides differ, so its energy and stress are their means, and any pair of numbers is in the order of the terminations.", "The slab is bare and stoichiometric. A learned potential (PET-OMat) chose its cut.", "The remaining notes are on the crystal's structure and ground state.", "The gap in r²SCAN is typically 20 to 30% too narrow, by our tests."], "caution": "Some of these results are doubtful; see the notes after them.", "structure": {"cell": {"a": 9.33, "b": 5.775, "c": 5.124}, "sites": [["Ge", "8b", 0.1751, 0.1542, 0], ["O", "4a", 0, 0.2404, 0.0817], ["N", "8b", 0.2083, 0.1283, 0.6508]], "relaxed_in": "r²SCAN", "starting_structure": "a measured one from the Crystallography Open Database", "slab": {"atoms": 80, "thickness_A": 20.5, "surface_cell": {"a": 5.49, "b": 9.84, "gamma": 93.5}}}, "values": {"mean_surface_energy_J_per_m2": null, "ionisation_energy_eV": null, "electron_affinity_eV": null}, "ground_state": {"method": "r²SCAN", "program": "our DFT code", "energy_above_hull_meV_per_atom": 4, "magnetic_order": "none"}, "notes_on_the_results": {"notes": ["As cut, the slab has an electric field inside, from a polar cut or from charge that passes between its sides, and it wasn't relaxed. Another termination of this face needn't have one. Such a field tilts a slab's levels, and makes its energy depend on its thickness. So its figures are unreliable, and none is given as a value.", "The remaining notes are on the crystal's structure and ground state.", "Only estimates put some other structures of this formula higher, so one may still be lower. They rest partly on a stored DFT result in VASP's r²SCAN, shifted by a fit to the scale of our DFT code's r²SCAN, and partly on structures that a learned potential relaxed, and DFT didn't."], "on_the_method": {"known_error": "None applies, since it gives no value."}}, "run_times": {"this_property": ["The learned potential PET-OMat, first guess at the structure, which DFT may not use (10 atoms): 13 s on 4 vCPUs (AMD EPYC).", "The learned potential PET-OMat, screening and relaxations of candidate slabs, 4 runs (at most 128 atoms): from 99 s (1 face) to 11 min (12 faces) on 16 vCPUs, summing to 18 min.", "Our DFT code, r²SCAN relaxation in a fixed cell, 4 runs (12 k-points, cell with vacuum): from 17 s (30 atoms, 5 steps) to 52 s (50 atoms, 6 steps) on 16 vCPUs (AMD EPYC), summing to 1.9 min.", "Our DFT code, r²SCAN single point, 9 runs: from 10 s (10 atoms, 80 k-points) to 48 s (30 atoms, 16 k-points, cell with vacuum) on 4 vCPUs (AMD EPYC), summing to 3.6 min.", "Our DFT code, r²SCAN single point, 11 runs: from 23 s (50 atoms, 16 k-points, cell with vacuum) to 7.3 min (100 atoms, 40 k-points, cell with vacuum) on 16 vCPUs (AMD EPYC), summing to 22 min.", "Our DFT code, r²SCAN single point with band energies, 2 runs (50 atoms, 16 k-points, bands at 28 k-points, cell with vacuum): 57 to 85 s each on 16 vCPUs (AMD EPYC).", "Our DFT code, r²SCAN single point with band energies, 2 runs (10 atoms, bands at 1 k-point): 8 s (48 k-points) and 8 s (60 k-points) on 4 vCPUs (AMD EPYC).", "Our DFT code, HSE06 single point with band energies (10 atoms, 48 k-points, bands at 2 k-points): 13 s on 16 vCPUs (AMD EPYC).", "Our DFT code, HSE06 single point, 2 runs (30 atoms, 9 k-points, cell with vacuum): 3.1 to 6.1 min each on 16 vCPUs (AMD EPYC).", "Together these used 15 vCPU-hours.", "These runs were for 5 cuts of its faces together."]}}